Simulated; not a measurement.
{"title": "Infrared bands of the groups that end GaN(0001), with three Cl for every four top Ga atoms", "sort": "a face's ending", "surface": "GaN(0001), with three Cl for every four top Ga atoms", "series": [{"series": "faces that are ended with Cl", "what_changes": "the surface", "here": "GaN(0001), with three Cl for every four top Ga atoms"}], "method": {"structures": "The slab was cut from the bulk crystal, with 4 bilayers, and H on three in four of the back's N atoms, which fills its bands. The lowest 2 bilayers and those H are held. The best arrangements from annealing with the learned potential PET-MAD-S were at most 0.01 eV lower in DFT. The slab is undoped, so the field of the crystal's spontaneous polarisation isn't screened by carriers. In the pattern that was calculated for this cell, two Cl in three lean into uneven bridges. r²SCAN+rVV10 in our DFT code relaxed the slab. The periodic cell is 11.01 by 11.01 Å at 120°, with about 10 Å of vacuum along z. For this record each method relaxed all but the 57 held atoms again, in that same cell, by our quasi-Newton optimiser on VASP's forces, to 0.015 eV/Å unless a doubt says otherwise.", "dft": "Plane-wave PAW DFT in VASP 6.6.1, with a cutoff of 520 eV, a 2×2 mesh of k-points shifted from Γ by 0.5 and 0.5 of a step, Gaussian smearing of 0.01 eV, a dipole correction, and no spin unless a note says so. A value is r²SCAN+rVV10's unless it names another method.", "vibrations": "Each method's force constants are from central differences of its forces, at ±0.03 Å, or ±0.015 Å for an H on C, N, O, F or another H. Only the atoms whose positions are listed move: the top's ending groups, and usually the atoms that hold them. The others are held in place, and atoms that a translation of the slab relates share their constants.", "bands": "A band gathers nearby modes with one assignment, and gives their summed intensity and their mean wavenumber, weighted by the intensities of r²SCAN+rVV10's modes. Another method's modes, and those with every moving H replaced by D, are matched by overlap, and left out where that is poor. Modes under 300 cm⁻¹ aren't given, nor the slab's own, nor most that are dark because like groups move out of phase. A band's coupling is the kinetic energy that the held neighbours would have as free masses, as a share of its own. It's stated from 4%, where the band is less sure, and the band is left out from 8%, or from 30% for a ligand's own motion. Some that are given still lie among the slab's own phonons, and would mix with them.", "assignments": "Our code makes the assignments, by each bond's share of the potential energy and the bends' kinetic energies. Shares are rough for bends, and for bonds in a ring or a bridge, so a name with a share under half is unsure too. “On” lists a group's bonded neighbours, and a dash says nothing of a bond's order. Symmetric and antisymmetric compare a bridge's bonds to like atoms, and otherwise the like bonds of the atom that is named first. A force constant is the Cartesian one between the bond's two atoms, along the bond, and not a valence one.", "intensities": "An intensity is the usual double-harmonic one, per mole of cells, for only the named directions of the field. The normal one is from the slope of the whole cell's dipole, so it includes the slab's screening, and is that for a field in the vacuum. That slope is found from the forces in fields of ±0.1 V/Å. The in-plane one sums both directions, from PBEsol's Born charges by perturbation theory, with no dipole correction. These are rough on so few k-points, and what their sum misses zero by is taken off the slab's own heavy atoms. "}, "known_errors": ["Against 31 measured bands of groups on semiconductors, r²SCAN+rVV10's wavenumbers (with anharmonicity for stretches of H, and otherwise harmonic) are a median 0.6% off, or 12 cm⁻¹, with 12 too high. 30 are within 6%, and the worst is 7% off. Of 23 differences of 20 cm⁻¹ or more between like bands, 23 have the right sign, and their median error is 30%. That passed our marks, which were a median of 2.5%, nine in ten within 6%, four signs in five, and differences to 50%.", "Intensities weren't checked on surfaces. In 21 measured bands of 8 small gases, r²SCAN+rVV10's are a median 18% off, and lie between 0.7 and 1.6 times the measured ones, which are themselves unsure by 10 to 20%.", "On 10 structures, letting one more shell of atoms move moved the bands above 1200 cm⁻¹ by a median of under 0.1% (at most 0.9%), and moved or split the lower ones by a median 0.7% (at most 7.4%). The former's intensities of over 10 km/mol changed by a median of under 1% (at most 87%).", "On 10 structures, a cutoff of 800 eV with finer grids (or on a metal a finer k-mesh and semicore shells) moved the bands above 1200 cm⁻¹ by a median 0.4% (at most 0.9%), and moved or split the lower ones by a median 0.2% (at most 2.1%). The former's intensities of over 10 km/mol changed by a median 3% (at most 25%).", "Wavenumbers are unscaled, and are for this one structure at rest, with its periodic images moving in phase. Overtones, Fermi resonances, line widths, temperature, other conformers and sites, and coupling to groups that are held are all left out."], "on_this_surface": {"moving_atoms": "Ga₁₂Cl₉", "modes_given": "3 of 63", "bands": [{"assignment": "Ga–Cl stretch of Cl on Ga", "at": "Cl110 Cl112 Cl113", "coupling_percent": 6, "modes": 3, "harmonic_per_cm": {"r²SCAN+rVV10": 406, "rev-vdW-DF2": 389, "PBEsol": 396}, "range_per_cm": [390, 412], "by_field_per_cm": {"normal": 412, "in_plane": 390}, "normal_intensity_km_per_mol": {"r²SCAN+rVV10": 46, "rev-vdW-DF2": 39, "PBEsol": 37}, "in_plane_intensity_km_per_mol": {"PBEsol": 16}, "bond_Å": {"r²SCAN+rVV10": 2.173, "rev-vdW-DF2": 2.187, "PBEsol": 2.17}, "force_constant_eV_per_Å2": 10.9}], "strongest_left_out_for_their_coupling": ["symmetric Ga–Cl stretch of Cl on two Ga"], "agreement": "rev-vdW-DF2's wavenumbers lie a mean 4.2% below r²SCAN+rVV10's. PBEsol's wavenumbers lie a mean 2.5% below r²SCAN+rVV10's.", "positions_Å": "Ga85 -0.83 4.79 14.20; Ga86 -0.90 7.82 14.10; Ga87 1.87 0.04 14.16; Ga88 1.78 3.19 14.15; Ga89 -3.58 -3.10 14.10; Ga90 4.57 1.50 14.20; Ga91 -0.92 -4.82 14.17; Ga92 -0.99 -1.53 14.20; Ga93 7.22 0.04 14.10; Ga94 7.38 3.21 14.17; Ga95 -3.72 6.38 14.17; Ga96 -0.90 1.54 14.16; Cl106 -0.55 6.61 16.02; Cl107 2.76 0.95 16.06; Cl108 0.55 3.50 16.06; Cl109 -2.69 -2.19 16.02; Cl110 -1.11 -5.23 16.30; Cl111 6.00 0.35 16.02; Cl112 7.84 3.25 16.30; Cl113 -3.98 6.75 16.30; Cl114 -0.56 0.32 16.06"}, "run_times": ["r²SCAN+rVV10 relaxation in VASP, after a rough warm-up in PBEsol (114 atoms): 2,337 s on 32 vCPUs (AMD EPYC).", "r²SCAN+rVV10 force constants and dipole derivatives by finite differences in VASP, after a rough warm-up in PBEsol, 11 runs (114 atoms): 3,826 to 10,450 s each on 32 vCPUs (AMD EPYC, Intel Xeon).", "r²SCAN+rVV10 forces in two fields along the normal in VASP, after a rough warm-up in PBEsol (114 atoms): 2,087 s on 32 vCPUs (AMD EPYC).", "rev-vdW-DF2 relaxation in VASP, after a rough warm-up in PBEsol (114 atoms): 1,464 s on 32 vCPUs (AMD EPYC).", "rev-vdW-DF2 force constants and dipole derivatives by finite differences in VASP, after a rough warm-up in PBEsol, 6 runs (114 atoms): 2,732 to 8,691 s each on 32 vCPUs (AMD EPYC, Intel Xeon).", "rev-vdW-DF2 forces in two fields along the normal in VASP, after a rough warm-up in PBEsol (114 atoms): 1,409 s on 32 vCPUs (AMD EPYC).", "PBEsol relaxation in VASP, after a rough warm-up in PBEsol (114 atoms): 1,677 s on 32 vCPUs (AMD EPYC).", "PBEsol force constants and dipole derivatives by finite differences in VASP, after a rough warm-up in PBEsol, 3 runs (114 atoms): 7,624 to 10,643 s each on 32 vCPUs (AMD EPYC, Intel Xeon).", "PBEsol Born charges by perturbation theory in VASP, after a rough warm-up in PBEsol (114 atoms): 9,230 s on 32 vCPUs (Intel Xeon).", "PBEsol forces in two fields along the normal in VASP, after a rough warm-up in PBEsol (114 atoms): 1,413 s on 32 vCPUs (AMD EPYC)."]}